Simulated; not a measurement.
{"formula": "BiMgFe2O6", "space_group": "R3", "property": "electric field gradients and quadrupole couplings", "method": {"name": "r²SCAN+U (U = 2.5 eV on Fe)", "program": "dft", "known_error": "In our tests on 74 crystals, none a known magnet or with a U, 83 quadrupole couplings lay typically 10% from the measured ones, but small ones can be far off, and in four salts with nearly degenerate d orbitals Fe's Mössbauer splittings were mostly 1.6 to 3 times too large."}, "notes": ["The gradients are for atoms at rest. Vzz is the tensor's principal value of largest size. A coupling is the size of eQVzz/h, for the isotope's tabulated quadrupole moment Q (Stone, IAEA, INDC(NDS)-0833, 2021, and for Bi arXiv:2503.19488). A site's number counts its element's sites in the structure's order. The gradients are calculated with harder PAW data than usual, which can change the gradients at elements other than Bi by about a tenth.", "Spin–orbit coupling is left out, which can move the gradients at and beside Bi. In our tests it moved some heavy elements' by next to nothing, and Bi's in Bi₂Se₃ by over half.", "The gradients are those of the magnetic state, whose order, uneven filling of the orbitals or slight distortion can give a site a gradient or an asymmetry that the structure's symmetry forbids. Where it makes a site's atoms differ, the largest is given. An NQR line leaves out the hyperfine field of that order, which would split it.", "The remaining notes are on the crystal's structure and ground state.", "r²SCAN+U can choose the wrong magnetic order, or give one to a crystal that really has none."], "caution": "The crystal's structure or ground state is in some doubt; see the notes after the results.", "values": {"sites": {"Bi": {"Vzz_1e21_V_per_m2": 6.41, "asymmetry": 0.0, "Vzz_axis": "along c", "isotope": "209Bi", "quadrupole_coupling_size_MHz": 65.4, "highest_NQR_line_MHz": 10.9}, "Mg": {"Vzz_1e21_V_per_m2": 0.52, "asymmetry": 0.0, "isotope": "25Mg", "quadrupole_coupling_size_MHz": 2.51, "highest_NQR_line_MHz": 0.753}, "Fe1": {"Vzz_1e21_V_per_m2": 2.58, "asymmetry": 0.0}, "Fe2": {"Vzz_1e21_V_per_m2": 1.46, "asymmetry": 0.0}, "O1": {"Vzz_1e21_V_per_m2": -4.26, "asymmetry": 0.2, "isotope": "17O", "quadrupole_coupling_size_MHz": 2.64, "highest_NQR_line_MHz": 0.786}, "O2": {"Vzz_1e21_V_per_m2": -6.84, "asymmetry": 0.74, "isotope": "17O", "quadrupole_coupling_size_MHz": 4.23, "highest_NQR_line_MHz": 1.17}}}, "structure": {"cell": {"a": 5.295, "c": 13.976}, "sites": [["Bi", "3a", 0, 0, 0], ["Mg", "3a", 0, 0, 0.4919], ["Fe", "3a", 0, 0, 0.2775], ["Fe", "3a", 0, 0, 0.7848], ["O", "9b", 0.0203, 0.6428, 0.5492], ["O", "9b", 0.0208, 0.4052, 0.051]], "relaxed_in": "r²SCAN+U (U = 2.5 eV on Fe)", "starting_structure": "a calculated one from the Alexandria database"}, "ground_state": {"method": "r²SCAN+U", "program": "dft", "energy_above_hull_meV_per_atom": 85, "magnetic_order": "ferrimagnetic"}, "notes_on_the_results": {"notes": ["By Löwdin's projections, Bi's p orbital along the axis of Vzz holds 0.57 electrons, and the two across it 0.56 each on average. These counts move charge from anions to cations, so they compare only between sites with like neighbours, and to about 0.03 electron. In our tests an imbalance of under 0.2 electron followed the gradient poorly.", "At Mg, Fe1, Fe2, O1 and O2, a coarser mesh of k-points may change the gradient by up to a quarter, or by 0.04 × 10²¹ V/m² where it is small.", "The remaining notes are on the crystal's structure and ground state.", "The electrons with a U may settle in several states, and this is the lowest that a search found in this cell.", "The crystal comes out as a metal with its U, which suits insulators: a U favours moments, and an order of charges or orbitals that would open a gap can be missed."]}, "run_times": {"this_property": ["r²SCAN+U single point with electric field gradients, 2 runs (10 atoms, spin-polarised, 800 eV cutoff): 2.6 min (12×12×12 k-mesh) and 4.7 min (3,584 k-points) on 16 vCPUs (AMD EPYC).", "r²SCAN+U single point (10 atoms, 800 k-points, spin-polarised): 43 s on 16 vCPUs (AMD EPYC).", "Together these used 2.1 vCPU-hours."]}}